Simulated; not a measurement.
{"material": "amorphous AlLuO₃ on SiGe", "family": "amorphous insulators on silicon, germanium and other cubic channels", "design": {"channel": "SiGe", "host": "Lu", "guest": "Al", "share": 0.5, "nitrogen": 0}, "what": "one cell of amorphous AlLuO₃", "formula": "Al22Lu22O66", "method": "Quenched from the melt with the learned potential PET-MAD, which also gave the vibrations, and relaxed with its cell in r²SCAN (our DFT code). The gap with vibrations is from one snapshot, so its difference from the gap at rest is noisy. A gap is at Γ. It passes over one filled level for every 20 anions, and up to as many empty ones that are spread over fewer than ten atoms. The optical permittivity is from r²SCAN in VASP.", "check_against_measurements": {"summary": "This method failed its check, against internal photoemission from one group on 12 channels and photoemission from seven groups on silicon. Between channels, a change in the insulator's conduction edge over the channel's valence edge was 0.68 eV off (root mean square), where 0.5 was allowed and predicting no change gives 0.70. A change of insulator was 0.69 eV off for electrons, against 0.64, and 0.87 for holes, against 0.92. Without silica, both were about twice as far off as predicting no change. Against internal photoemission, the conduction edges of insulators other than silica lay 0.5 eV too low on silicon, on average, and 0.5 eV too high on germanium. Barriers for holes were 0.7 eV too high on average, and Al₂O₃'s and HfO₂'s on silicon 0.9 to 2.3 eV too high. Nine of the alloy channels weren't compared, SiGe among them. The channel's gap, which the barrier for electrons subtracts, is unchecked, as are the density, the permittivity and the bonds.", "properties": {}}, "caveats": ["By our own rule, a cell is partly crystallised if its cations' strongest Bragg peak is over half a perfect crystal's. Glassy ones have 0.15 to 0.4 of it, and some lie between.", "The hybrid's gaps of these glasses can miss those of real films by about 2 eV either way. Silica's is 9.9 eV against a measured 8.9 (Afanas'ev and Stesmans, 2000)."], "quench_ps": 14.1, "partly_crystallised": false, "density_g_cm3": 6.334, "optical_permittivity_zz": 3.109, "gap_ev": {"r2scan": 3.966, "hse06": 5.077, "dielectric_dependent_pbe0": 6.5, "dielectric_dependent_pbe0_with_vibrations": 6.268}, "cations": {"Al": {"anions_around": 4.318, "median_bond_angstrom": 1.789}, "Lu": {"anions_around": 6.409, "median_bond_angstrom": 2.256}}, "largest_force_left_ev_angstrom": 0.022, "structure_from_learned_potential": {"lattice_angstrom": [[11.299, 0.0, 0.0], [0.0, 11.299, 0.0], [0.0, 0.0, 11.299]], "sites_fractional": [["O", 0.1518, 0.5846, 0.6021], ["Al", 0.029, 0.0008, 0.2451], ["O", 0.5846, 0.9325, 0.0433], ["O", 0.3415, 0.9338, 0.611], ["Al", 0.1931, 0.1829, 0.1724], ["O", 0.5944, 0.6502, 0.7336], ["Al", 0.8448, 0.6868, 0.0219], ["O", 0.0362, 0.4493, 0.7375], ["O", 0.3765, 0.2673, 0.4968], ["Lu", 0.6156, 0.5487, 0.9152], ["O", 0.6256, 0.9139, 0.7946], ["Lu", 0.6834, 0.5895, 0.5427], ["O", 0.56, 0.4185, 0.0566], ["Lu", 0.107, 0.4605, 0.0646], ["O", 0.8479, 0.6406, 0.4268], ["O", 0.4554, 0.231, 0.9971], ["O", 0.4751, 0.8289, 0.4403], ["Lu", 0.3325, 0.583, 0.9667], ["Al", 0.6991, 0.9523, 0.9299], ["O", 0.0617, 0.6744, 0.3729], ["O", 0.3508, 0.0159, 0.332], ["Al", 0.2808, 0.9475, 0.2023], ["Al", 0.1845, 0.5109, 0.7436], ["O", 0.2227, 0.6447, 0.8187], ["Lu", 0.6559, 0.2567, 0.9671], ["O", 0.7553, 0.4126, 0.2742], ["O", 0.4975, 0.6761, 0.9963], ["O", 0.4926, 0.2323, 0.7216], ["Al", 0.4985, 0.3036, 0.5837], ["Lu", 0.7593, 0.7803, 0.7582], ["O", 0.2578, 0.4555, 0.4045], ["O", 0.2194, 0.1749, 0.7935], ["Lu", 0.513, 0.8307, 0.6344], ["O", 0.9403, 0.7655, 0.6505], ["O", 0.7788, 0.8282, 0.9878], ["Lu", 0.841, 0.8425, 0.4775], ["O", 0.1117, 0.8568, 0.8388], ["Lu", 0.7339, 0.3194, 0.6633], ["O", 0.106, 0.1258, 0.2908], ["Al", 0.5127, 0.7986, 0.0869], ["O", 0.8363, 0.0139, 0.5687], ["Al", 0.2439, 0.3487, 0.5209], ["Lu", 0.7676, 0.8995, 0.1729], ["O", 0.6189, 0.1666, 0.2815], ["O", 0.5909, 0.7476, 0.2094], ["O", 0.9195, 0.0176, 0.1422], ["O", 0.1831, 0.6572, 0.0461], ["Lu", 0.4236, 0.0404, 0.0084], ["Al", 0.8488, 0.0898, 0.7257], ["O", 0.4042, 0.6577, 0.6055], ["O", 0.3121, 0.4597, 0.1256], ["O", 0.3804, 0.8701, 0.1175], ["O", 0.8202, 0.4959, 0.64], ["Al", 0.4738, 0.5551, 0.6957], ["Lu", 0.6203, 0.5242, 0.2173], ["O", 0.8773, 0.7371, 0.1821], ["O", 0.2515, 0.0578, 0.0948], ["O", 0.3781, 0.636, 0.3044], ["O", 0.6282, 0.2528, 0.5157], ["O", 0.333, 0.243, 0.2027], ["O", 0.0672, 0.0141, 0.6567], ["O", 0.9805, 0.6454, 0.9432], ["Lu", 0.0642, 0.2564, 0.7247], ["Al", 0.1193, 0.7158, 0.9152], ["O", 0.4775, 0.3948, 0.2698], ["O", 0.139, 0.8874, 0.2209], ["Al", 0.8485, 0.431, 0.1344], ["Lu", 0.4448, 0.1937, 0.3399], ["Al", 0.9335, 0.6326, 0.2885], ["O", 0.5934, 0.6002, 0.3871], ["O", 0.7404, 0.0898, 0.9852], ["O", 0.7768, 0.6366, 0.8735], ["O", 0.9945, 0.9298, 0.3852], ["O", 0.7598, 0.5553, 0.0789], ["O", 0.2798, 0.4021, 0.668], ["Al", 0.4293, 0.3437, 0.1172], ["Lu", 0.8885, 0.49, 0.8451], ["Al", 0.7489, 0.2546, 0.2712], ["Lu", 0.6914, 0.0779, 0.4575], ["O", 0.5597, 0.0175, 0.5856], ["O", 0.1166, 0.2626, 0.5361], ["O", 0.5535, 0.4483, 0.6114], ["Lu", 0.9739, 0.5905, 0.5714], ["O", 0.9705, 0.5051, 0.2061], ["O", 0.4457, 0.4873, 0.833], ["O", 0.6947, 0.7761, 0.5775], ["O", 0.2323, 0.8239, 0.4357], ["O", 0.7186, 0.3885, 0.8476], ["Al", 0.3474, 0.4852, 0.2808], ["Al", 0.5088, 0.7194, 0.3397], ["Al", 0.105, 0.8197, 0.3566], ["Lu", 0.9327, 0.1774, 0.0248], ["O", 0.8927, 0.2218, 0.6303], ["O", 0.7332, 0.9228, 0.3523], ["O", 0.2153, 0.4304, 0.8985], ["O", 0.9347, 0.3982, 0.9998], ["O", 0.941, 0.168, 0.8408], ["O", 0.6998, 0.1453, 0.757], ["Al", 0.5537, 0.0783, 0.7298], ["Al", 0.0008, 0.8927, 0.7323], ["O", 0.7899, 0.2748, 0.1149], ["O", 0.4261, 0.0289, 0.8273], ["Al", 0.3504, 0.9208, 0.4576], ["Lu", 0.3484, 0.3031, 0.8298], ["Lu", 0.2716, 0.6417, 0.4777], ["Lu", 0.2392, 0.9957, 0.7508], ["O", 0.8437, 0.1807, 0.3695], ["Lu", 0.9873, 0.1275, 0.4809], ["O", 0.0989, 0.2658, 0.087], ["O", 0.8649, 0.9432, 0.7929]]}, "structure_after_r2scan": {"lattice_angstrom": [[11.57, -0.093, 0.246], [-0.093, 11.059, 0.082], [0.246, 0.082, 11.273]], "sites_fractional": [["O", 0.1511, 0.5953, 0.6021], ["Al", 0.0363, 0.9953, 0.2483], ["O", 0.5715, 0.9466, 0.0228], ["O", 0.3371, 0.9383, 0.6033], ["Al", 0.1933, 0.1821, 0.1735], ["O", 0.5983, 0.6459, 0.7366], ["Al", 0.8405, 0.6903, 0.0214], ["O", 0.0381, 0.449, 0.738], ["O", 0.3878, 0.2633, 0.4985], ["Lu", 0.6168, 0.5462, 0.9154], ["O", 0.6254, 0.915, 0.7905], ["Lu", 0.6857, 0.5881, 0.5344], ["O", 0.5675, 0.4091, 0.0583], ["Lu", 0.1025, 0.4608, 0.0619], ["O", 0.8427, 0.6427, 0.4242], ["O", 0.4529, 0.2292, 0.9903], ["O", 0.4701, 0.8274, 0.4412], ["Lu", 0.3299, 0.5924, 0.9646], ["Al", 0.7028, 0.9552, 0.9229], ["O", 0.0506, 0.6675, 0.3739], ["O", 0.3482, 0.0104, 0.3246], ["Al", 0.2795, 0.9396, 0.1994], ["Al", 0.183, 0.516, 0.7425], ["O", 0.2204, 0.6522, 0.8183], ["Lu", 0.661, 0.2467, 0.9734], ["O", 0.7511, 0.4176, 0.2788], ["O", 0.4992, 0.674, 0.9982], ["O", 0.4938, 0.2299, 0.7234], ["Al", 0.5084, 0.2988, 0.5824], ["Lu", 0.7523, 0.7767, 0.7489], ["O", 0.2652, 0.4536, 0.407], ["O", 0.2175, 0.1741, 0.7948], ["Lu", 0.5094, 0.8353, 0.6351], ["O", 0.9345, 0.7678, 0.6476], ["O", 0.7634, 0.826, 0.9937], ["Lu", 0.8396, 0.8435, 0.4731], ["O", 0.1008, 0.8594, 0.8372], ["Lu", 0.7394, 0.3221, 0.6683], ["O", 0.1078, 0.1241, 0.2968], ["Al", 0.5156, 0.805, 0.0799], ["O", 0.833, 0.0148, 0.5732], ["Al", 0.2541, 0.3426, 0.5233], ["Lu", 0.7736, 0.9159, 0.1659], ["O", 0.6203, 0.1677, 0.2919], ["O", 0.5922, 0.7627, 0.2031], ["O", 0.9351, 0.0174, 0.1453], ["O", 0.1753, 0.6562, 0.0455], ["Lu", 0.411, 0.0367, 0.9967], ["Al", 0.847, 0.091, 0.7288], ["O", 0.4057, 0.6605, 0.6217], ["O", 0.3191, 0.4632, 0.121], ["O", 0.3782, 0.8648, 0.1108], ["O", 0.822, 0.4997, 0.6393], ["Al", 0.479, 0.5536, 0.7008], ["Lu", 0.6189, 0.5224, 0.2164], ["O", 0.8758, 0.7413, 0.1777], ["O", 0.2453, 0.0535, 0.0952], ["O", 0.3854, 0.6381, 0.302], ["O", 0.6439, 0.2581, 0.5229], ["O", 0.3319, 0.2405, 0.1999], ["O", 0.0605, 0.02, 0.6577], ["O", 0.976, 0.6471, 0.9434], ["Lu", 0.0657, 0.2522, 0.7251], ["Al", 0.1137, 0.7174, 0.9164], ["O", 0.4738, 0.3921, 0.2663], ["O", 0.1407, 0.8783, 0.2254], ["Al", 0.8467, 0.4322, 0.1346], ["Lu", 0.4433, 0.1913, 0.3338], ["Al", 0.928, 0.6354, 0.2843], ["O", 0.5926, 0.605, 0.3842], ["O", 0.7546, 0.0784, 0.0053], ["O", 0.7778, 0.6384, 0.8717], ["O", 0.0003, 0.9264, 0.3927], ["O", 0.7597, 0.5539, 0.0778], ["O", 0.2808, 0.4074, 0.6658], ["Al", 0.4297, 0.343, 0.1113], ["Lu", 0.8898, 0.491, 0.8456], ["Al", 0.7497, 0.2573, 0.2787], ["Lu", 0.6942, 0.0782, 0.4608], ["O", 0.5603, 0.0223, 0.5876], ["O", 0.1258, 0.2571, 0.5371], ["O", 0.5517, 0.4497, 0.6087], ["Lu", 0.9778, 0.5932, 0.5636], ["O", 0.9646, 0.505, 0.2041], ["O", 0.4456, 0.4848, 0.8393], ["O", 0.6877, 0.778, 0.5711], ["O", 0.2319, 0.8131, 0.4369], ["O", 0.7233, 0.3848, 0.854], ["Al", 0.3492, 0.4867, 0.2766], ["Al", 0.5123, 0.7252, 0.3344], ["Al", 0.1065, 0.8114, 0.3645], ["Lu", 0.9352, 0.179, 0.0281], ["O", 0.8946, 0.2256, 0.6337], ["O", 0.7414, 0.9282, 0.3494], ["O", 0.2134, 0.4337, 0.8961], ["O", 0.9369, 0.3956, 0.0], ["O", 0.9374, 0.1664, 0.8431], ["O", 0.6972, 0.1423, 0.7755], ["Al", 0.5535, 0.0748, 0.7346], ["Al", 0.9926, 0.8933, 0.7338], ["O", 0.7906, 0.2742, 0.121], ["O", 0.4173, 0.0143, 0.8161], ["Al", 0.3458, 0.9164, 0.4529], ["Lu", 0.3464, 0.3049, 0.829], ["Lu", 0.2895, 0.6374, 0.488], ["Lu", 0.232, 0.9933, 0.7446], ["O", 0.8461, 0.185, 0.371], ["Lu", 0.9886, 0.1302, 0.4796], ["O", 0.1009, 0.2653, 0.091], ["O", 0.8565, 0.9415, 0.7984]]}, "run_times": ["r²SCAN and HSE06 on the channel's crystal in our DFT code (8 atoms): 40 s on 16 vCPUs (AMD EPYC).", "melt, quench and vibrations of the glass with PET-MAD, 6 runs (110 atoms): 2,992 to 3,443 s each on 4 vCPUs (AMD EPYC).", "r²SCAN relaxation of the glass in our DFT code, 6 runs (110 atoms): 153 to 963 s each on 16 vCPUs (AMD EPYC, Intel Xeon).", "levels of the glass in our DFT code, once with HSE06 and twice with dielectric-dependent PBE0, 6 runs (110 atoms): 305 to 1,086 s each on 16 vCPUs (AMD EPYC, Intel Xeon).", "melt and quench of the insulator on the channel with PET-MAD, 10 runs (234 atoms): 744 to 1,373 s each on 16 vCPUs (AMD EPYC, Intel Xeon).", "r²SCAN relaxation of the stack in our DFT code, 10 runs (234 atoms): 183 to 507 s each on 16 vCPUs (AMD EPYC, Intel Xeon)."]}